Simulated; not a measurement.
{"formula": "KCu3F6", "space_group": "P1", "property": "magnetic ground state among collinear orders", "method": {"name": "r²SCAN", "program": "dft", "known_error": "On oxides and halides that come out as metals without a U in our tests, it told rightly whether a magnet has a net moment or is an antiferromagnet in 25 of 44, and gave moments to 32 of 38 that have no magnetic order. Its competing phases and elements may have used any of our builds. Put on one zero, their energies agreed within 0.13 meV per atom in nine of ten, but about one magnetic run in fifty ended in another state."}, "notes": ["The moments are spins alone, and a site's is that within a sphere whose radius is about 0.4 of its atom's shortest bond.", "A label such as Cu1 counts that element's sites, in the structure's order.", "Without a U, r²SCAN can turn an insulating oxide or halide with moments into a metal.", "r²SCAN can give a metal moments that are too large, or that the real one lacks, and can choose the wrong order."], "caution": "Some of these results are doubtful; see the notes after them.", "values": {"magnetic_order": "ferromagnetic", "kind_of_order_is_decided_in_this_method": true, "net_moment_μB_per_formula_unit": 2.0, "magnetisation_T": 0.18, "site_moments_μB": {"Cu1": 0.58, "Cu2": 0.49, "Cu3": 0.56, "F1": 0.04, "F2": 0.07, "F3": 0.08, "F4": 0.06, "F5": 0.05, "F6": 0.06}, "spin_polarisation_at_fermi_level_percent": -100, "whole_band_gap_of_the_insulating_spin_eV": 2.96, "list_of_orders": [{"order": "parallel spins", "energy_meV_per_magnetic_atom": 0}, {"order": "spins opposed in all of the Cu2–Cu3 pairs at 2.96 Å, none of the Cu1–Cu2 pairs at 3.14 Å, all at 3.26 Å, none at 3.34 Å, none of the Cu2–Cu3 pairs at 3.63 Å, none of the Cu1–Cu3 pairs at 3.74 Å and none at 3.96 Å", "energy_meV_per_magnetic_atom": 9.2}, {"order": "spins opposed in all of the Cu2–Cu3 pairs at 2.96 Å, none of the Cu1–Cu2 pairs at 3.14 Å, all at 3.26 Å, all at 3.34 Å, all of the Cu2–Cu3 pairs at 3.63 Å, none of the Cu1–Cu3 pairs at 3.74 Å and none at 3.96 Å", "energy_meV_per_magnetic_atom": 11.3}, {"order": "spins opposed in none of the Cu2–Cu3 pairs at 2.96 Å, all of the Cu1–Cu2 pairs at 3.14 Å, all at 3.26 Å, all at 3.34 Å, none of the Cu2–Cu3 pairs at 3.63 Å, all of the Cu1–Cu3 pairs at 3.74 Å and all at 3.96 Å", "energy_meV_per_magnetic_atom": 41}]}, "structure": {"cell": {"a": 5.488, "b": 5.529, "c": 5.599, "alpha": 62.68, "beta": 67.34, "gamma": 62.5}, "sites": [["K", "1a", 0, 0, 0], ["Cu", "1a", 0.2292, 0.2226, 0.307], ["Cu", "1a", 0.5466, 0.5168, 0.3916], ["Cu", "1a", 0.7249, 0.7576, 0.7853], ["F", "1a", 0.0775, 0.9192, 0.52], ["F", "1a", 0.3955, 0.515, 0.1277], ["F", "1a", 0.4703, 0.1223, 0.5751], ["F", "1a", 0.545, 0.9195, 0.0952], ["F", "1a", 0.7721, 0.5168, 0.5832], ["F", "1a", 0.9741, 0.4481, 0.0382]], "relaxed_in": "r²SCAN", "starting_structure": "a calculated one from the Alexandria database"}, "ground_state": {"method": "r²SCAN", "program": "dft", "energy_above_hull_meV_per_atom": 94}, "notes_on_the_results": {"notes": ["By their coarse meshes of k-points, the list's energies can be several meV off.", "The polarisation is averaged over about 0.1 eV, and is negative since it favours the minority spin.", "The pairs that F bridges at over 140° are Cu–F–Cu at 3.96 to 4.25 Å (152 to 165°).", "This is the lowest state found from 33 collinear starts. The list's distances and energies, per Cu, are from rougher runs with fewer k-points, on the structure relaxed from parallel spins. With the two compared states relaxed and with the full k-points, the best other state lies 8.8 meV per Cu higher. The list leaves out further states, from +12.1 up.", "It is a half-metal, with its gap in the majority spin."]}}